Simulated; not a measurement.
{"formula": "CaMgPd", "space_group": "Pnma", "property": "electric field gradients and quadrupole couplings", "method": {"name": "r²SCAN", "program": "our DFT code", "known_error": "In our tests on 74 crystals, 83 quadrupole couplings of various elements lay typically 10% from the measured ones, and within 25% four times in five, though small ones can be far off."}, "notes": ["The gradients are for atoms at rest. Vzz is the tensor's principal value of largest size. A coupling is the size of eQVzz/h, for the isotope's tabulated quadrupole moment Q (Stone, IAEA, INDC(NDS)-0833, 2021).", "The gradient at Pd is what is left of large parts that cancel. In our repeats of gradients over 0.3 × 10²¹ V/m² that passed our other checks, our DFT code's and VASP's sizes differed by over a quarter at 3 of 36 sites of Pd and 12 of 55 of Pt."], "caution": "Some of these results are doubtful; see the notes after them.", "values": {"sites": {"Ca": {"Vzz_1e21_V_per_m2": 1.38, "asymmetry": 0.01, "isotope": "43Ca", "quadrupole_coupling_size_MHz": 1.36, "highest_NQR_line_MHz": 0.292}, "Mg": {"Vzz_1e21_V_per_m2": -0.32, "asymmetry": 0.03, "Vzz_axis": "at 52° to its shortest bond (to Pd)", "isotope": "25Mg", "quadrupole_coupling_size_MHz": 1.55, "highest_NQR_line_MHz": 0.466}, "Pd": {"Vzz_1e21_V_per_m2": -3.95, "asymmetry": 0.59, "isotope": "105Pd", "quadrupole_coupling_size_MHz": 63.0, "highest_NQR_line_MHz": 17.8}}}, "structure": {"cell": {"a": 7.339, "b": 4.309, "c": 8.48}, "sites": [["Ca", "4c", 0.0304, 0.25, 0.1758], ["Mg", "4c", 0.139, 0.25, 0.5615], ["Pd", "4c", 0.2709, 0.25, 0.8751]], "relaxed_in": "r²SCAN", "starting_structure": "a calculated one from the Materials Project"}, "ground_state": {"method": "r²SCAN", "program": "our DFT code", "energy_above_hull_meV_per_atom": 0, "magnetic_order": "none"}, "notes_on_the_results": {"notes": ["Among the atoms of Mg, Vzz lies along 2 different directions.", "At Ca and Pd, a coarser mesh of k-points may change the gradient by up to a quarter, or by 0.04 × 10²¹ V/m² where it is small."]}, "run_times": {"this_property": ["Our DFT code, r²SCAN single point with electric field gradients (12 atoms, 720 k-points): 12 s on 16 vCPUs (AMD EPYC).", "Our DFT code, r²SCAN single point with electric field gradients (12 atoms, 320 k-points): 24 s on 4 vCPUs (AMD EPYC).", "Together these used 4.8 vCPU-minutes."]}}